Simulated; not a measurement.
{"formula": "Nb5VMn4", "space_group": "P4/mmm", "property": "plasma frequency and Fermi velocity", "method": {"name": "r²SCAN", "program": "The DFT code and BoltzTraP2 26.3.1", "known_error": "In our tests on 28 metals, its plasma frequencies missed the measured ones by 13% in the median and were mostly too high, most of all in the magnets Fe and FeSn, at 1.7 and 2.6 times the measured."}, "notes": ["BoltzTraP2 interpolated the bands from 8514 irreducible k-points. The sums over the Fermi surface are at 300 K, without spin–orbit coupling. The plasma frequency is Drude's, unscreened. All electrons are taken to have one mean free path λ, which isn't calculated. Correlations that make electrons heavier are left out.", "These are the figures of the magnetic order that is given, and can change much with that order.", "The remaining notes are on the crystal's structure and ground state.", "r²SCAN can give a metal moments that are too large, or that the real one lacks, and can choose the wrong order."], "structure": {"cell": {"a": 3.063, "c": 15.492}, "sites": [["Nb", "1a", 0, 0, 0], ["Nb", "2g", 0, 0, 0.1966], ["Nb", "2g", 0, 0, 0.3931], ["V", "1d", 0.5, 0.5, 0.5], ["Mn", "2h", 0.5, 0.5, 0.0983], ["Mn", "2h", 0.5, 0.5, 0.2948]], "relaxed_in": "r²SCAN", "starting_structure": "a calculated one from the Alexandria database"}, "values": {"plasma_frequency_eV": 4.02, "rms_fermi_velocity_1e5_m_per_s": 4.36, "resistivity_times_mean_free_path_1e-16_ohm_m2": 14.5, "lowest_plasma_frequency_eV": 3.14, "highest_plasma_frequency_eV": 4.4, "resistivity_times_mean_free_path_along_best_axis_1e-16_ohm_m2": 12.1, "resistivity_times_mean_free_path_along_worst_axis_1e-16_ohm_m2": 23.5}, "ground_state": {"method": "r²SCAN", "program": "dft", "energy_above_hull_meV_per_atom": 88, "magnetic_order": "antiferromagnetic"}, "notes_on_the_results": {"notes": ["The plasma frequency is 4.40 eV in the ab plane and 3.14 along c, with a root mean square of 4.02. On their own k-mesh, these sums have 0.47 states per eV and atom at the Fermi level.", "The resistivity times λ is 12.1 × 10⁻¹⁶ Ω m² in the ab plane and 23.5 along c, with a harmonic mean of 14.5."]}, "run_times": {"this_property": ["r²SCAN single point with band energies, 50 runs (20 atoms, 288 k-points, spin-polarised): from 46 s (bands at 35 k-points) to 2.5 min (bands at 320 k-points) on 16 vCPUs (AMD EPYC), summing to 91 min.", "BoltzTraP2, band interpolation and Boltzmann transport, 6 runs (20 atoms, 26 bands): from 6 s (35 irreducible k-points) to 2.0 min (3,139 irreducible k-points) on 4 vCPUs (AMD EPYC), summing to 2.9 min.", "BoltzTraP2, band interpolation and Boltzmann transport (20 atoms, 26 bands, 8,514 irreducible k-points): 9.6 min on 32 vCPUs (AMD EPYC).", "Together these used 30 vCPU-hours."]}}